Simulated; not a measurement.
{"formula": "RbTl2RuF8", "space_group": "P2/m", "property": "relaxed structure and formation energy", "method": {"name": "r²SCAN", "program": "our DFT code", "known_error": "On oxides and halides in our tests, it missed measured formation enthalpies by 0.07 eV per atom and volumes by 1% on average. Its competing phases and elements may have used any of our builds. Put on one zero, their energies agreed within 0.13 meV per atom in nine of ten, but about one magnetic run in fifty ended in another state."}, "notes": ["The values with spin–orbit coupling rest on a further run, with no atom moved and the spins started along c. All the others leave it out. In our tests on six compounds, our DFT code and VASP differed by 0.01 eV per atom on average in the coupling's effect on the formation energy.", "The hull is built from a list of measured and predicted phases of these elements, in the same method. Most of those were relaxed by a learned potential and then loosely by DFT, which in a few left the potential's cell as it was.", "In our tests the cohesive energies of 22 transition metals missed by 0.4 eV per atom on average, and a compound carries its elements' errors in proportion.", "Without spin–orbit coupling, which lowers free atoms of Tl, Pb, Bi and Po, the cohesive energy is too high.", "A label such as F1 counts that element's sites, in the structure's order.", "The formation energy is relative to bcc Rb, hcp Tl, hcp Ru and F₂ molecules.", "Our list of phases has no other structure of this formula, so none was compared.", "Its gap is called direct or indirect in the zone of the magnetic cell, which is twice as large as the crystal's primitive cell and folds its bands.", "The magnetic orders were compared without spin–orbit coupling, which is strong on Ru, and can change which is lowest.", "r²SCAN can choose the wrong magnetic order, or give one to a crystal that really has none."], "caution": "Some of these results are doubtful; see the notes after them.", "structure": {"cell": {"a": 4.713, "b": 8.047, "c": 6.44, "beta": 96.2}, "sites": [["Rb", "1a", 0, 0, 0], ["Tl", "2l", 0.5, 0.2401, 0.5], ["Ru", "1b", 0, 0.5, 0], ["F", "2m", 0.4836, 0, 0.7283], ["F", "2n", 0.352, 0.5, 0.1617], ["F", "4o", 0.1119, 0.3317, 0.8232]], "relaxed_in": "r²SCAN", "before_relaxation": {"source": "a calculated one from the Alexandria database", "space_group": "P2/m", "cell": {"a": 4.877, "b": 8.198, "c": 6.362, "beta": 97.35}, "sites": [["Rb", "1a", 0, 0, 0], ["Tl", "2l", 0.5, 0.2396, 0.5], ["Ru", "1b", 0, 0.5, 0], ["F", "2m", 0.4851, 0, 0.7314], ["F", "2n", 0.3519, 0.5, 0.1664], ["F", "4o", 0.1032, 0.3316, 0.816]]}}, "values": {"formation_energy_eV_per_atom": -2.168, "energy_above_hull_meV_per_atom": 89, "cohesive_energy_eV_per_atom": 3.69, "band_gap_eV": 0.6, "gap_is_direct": false, "least_direct_gap_eV": 0.62, "density_g_per_cm3": 5.11, "volume_Å3_per_atom": 20.24, "magnetic_order": "antiferromagnetic", "kind_of_order_is_decided_in_this_method": true, "net_moment_μB_per_formula_unit": 0.0, "formation_energy_with_spin_orbit_eV_per_atom": -2.139, "band_gap_with_spin_orbit_eV": 0.58, "dimensions_of_bonding": 3, "is_polar": false, "nearest_neighbours_Å": {"Ru–F": 1.86, "Tl–F": 2.43, "Rb–F": 2.84}, "neighbours": {"Rb": "8 F (2 at 2.84, 4 at 2.97 and 2 at 3.02 Å)", "Tl": "2 F at 2.43 Å (75° apart) [4 more F at 3.01 to 3.05 Å]", "Ru": "6 F (2 at 1.86 and 4 at 1.88 Å) [RuF₆ octahedron]", "F1": "2 Tl at 2.43 Å (105° apart) and 2 Rb at 2.84 and 3.02 Å", "F2": "1 Ru at 1.86 Å", "F3": "1 Ru at 1.88 Å and 1 Rb at 2.97 Å"}, "shortest_distances_of_other_pairs_Å": {"Tl–Tl": 3.86}, "lowest_mixture_of_other_formulas": [{"formula": "Rb2RuF6", "space_group": "P-3m1", "share_of_atoms": 0.375, "formation_energy_eV_per_atom": -2.604, "structure_is_from": "OQMD"}, {"formula": "Tl2RuF6", "space_group": "P-3m1", "share_of_atoms": 0.375, "formation_energy_eV_per_atom": -2.069, "structure_is_from": "OQMD"}, {"formula": "TlF2", "space_group": "C2/c", "share_of_atoms": 0.25, "formation_energy_eV_per_atom": -2.018, "structure_is_from": "OQMD"}], "energy_above_that_mixture_meV_per_atom": 89}, "notes_on_the_results": {"notes": ["DFT reaches this structure both by itself and after a learned potential has taken the relaxation's first steps. No distortion of lower symmetry was looked for, except any that an order of spins or orbitals brings, so the crystal may be unstable against one.", "Without a U, the gap in r²SCAN of a compound with moments on an open d shell can be several times too narrow."]}, "run_times": {"relaxation_and_ground_state": ["The learned potential PET-MAD, first guess at the structure, which DFT may not use (12 atoms): 22 s on 4 vCPUs (Intel Xeon).", "Our DFT code, r²SCAN single point, 7 runs (12 atoms): from 13 s (48 k-points, spin-polarised, light settings) to 22 s (45 k-points, spin-polarised) on 4 vCPUs (Intel Xeon), summing to 1.9 min.", "Our DFT code, r²SCAN single point, 12 runs (spin-polarised): from 4 s (24 atoms, 24 k-points, light settings) to 23 s (12 atoms, 180 k-points) on 16 vCPUs, summing to 2.3 min.", "Our DFT code, r²SCAN relaxation, 3 runs (12 atoms, spin-polarised): from 5 s (45 k-points, 5 steps) to 42 s (180 k-points, 10 steps) on 16 vCPUs, summing to 61 s.", "Our DFT code, r²SCAN single point with band energies, 4 runs (24 atoms, spin-polarised): from 13 s (24 k-points, bands at 11 k-points) to 54 s (90 k-points, bands at 22 k-points) on 16 vCPUs, summing to 2.2 min.", "Our DFT code, r²SCAN+SOC single point with band energies (24 atoms, 24 k-points, bands at 11 k-points): 62 s on 16 vCPUs (Intel Xeon).", "Together these used 1.9 vCPU-hours."]}}